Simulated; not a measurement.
{"formula": "CrPd5Au6", "space_group": "Immm", "property": "relaxed structure and formation energy", "method": {"name": "r²SCAN", "program": "our DFT code", "known_error": "On magnetic metals in our tests, it missed measured formation enthalpies by 0.08 eV per atom and volumes by 2% on average. Its competing phases and elements may have used any of our builds. Put on one zero, their energies agreed within 0.13 meV per atom in nine of ten, but about one magnetic run in fifty ended in another state."}, "notes": ["A learned potential took the relaxation's first steps, and DFT finished it. No distortion of lower symmetry was looked for, except any that an order of spins or orbitals brings, so the crystal may be unstable against one.", "The values with spin–orbit coupling rest on a further run, with no atom moved and the spins started along c. All the others leave it out. In our tests on six compounds, our DFT code and VASP differed by 0.01 eV per atom on average in the coupling's effect on the formation energy.", "The hull is built from a list of measured and predicted phases of these elements, in the same method. Most of those were relaxed by a learned potential and then loosely by DFT, which in a few left the potential's cell as it was.", "In our tests the cohesive energies of 22 transition metals missed by 0.4 eV per atom on average, and a compound carries its elements' errors in proportion.", "The states at the Fermi level are averaged over about 0.1 eV.", "A label such as Pd1 counts that element's sites, in the structure's order.", "The formation energy is relative to antiferromagnetic bcc Cr, fcc Pd (ferromagnetic in r²SCAN, unlike the real metal; the moments lower that metal by about 10 meV per Pd atom) and fcc Au.", "Our list of phases has no other structure of this formula, so none was compared.", "r²SCAN puts the magnetic metals Cr, Fe and Co too low in energy beside many of their compounds, so one that has been made can seem unstable, most of all where that element is among its competing phases. In our tests, the formation energies of CoSb, Co₂P, Zr₂Co, HfCo₂, FeGe, FeSi and Cr₃Si lay about 0.1 to 0.2 eV per atom above measured ones, but those of Pt's alloys with Cr or Fe (CrPt₃, FePt, FePt₃ and Fe₃Pt) lay about as far below.", "r²SCAN can give a metal moments that are too large, or that the real one lacks, and can choose the wrong order."], "values": {"formation_energy_eV_per_atom": -0.124, "energy_above_hull_meV_per_atom": 11, "cohesive_energy_eV_per_atom": 3.83, "band_gap_eV": 0.0, "states_at_fermi_level_per_eV_per_atom": 0.46, "unenhanced_sommerfeld_coefficient_mJ_per_K2_per_mol_of_atoms": 1.08, "density_g_per_cm3": 15.12, "volume_Å3_per_atom": 16.16, "magnetic_order": "antiferromagnetic", "kind_of_order_is_decided_in_this_method": true, "net_moment_μB_per_formula_unit": 0.0, "formation_energy_with_spin_orbit_eV_per_atom": -0.135, "band_gap_with_spin_orbit_eV": 0.0, "states_at_fermi_level_with_spin_orbit_per_eV_per_atom": 0.48, "dimensions_of_bonding": 3, "is_polar": false, "nearest_neighbours_Å": {"Pd–Au": 2.8, "Cr–Pd": 2.82}, "neighbours": {"Cr": "4 Pd at 2.82 Å and 8 Au (4 at 2.83 and 4 at 2.84 Å) [cuboctahedron]", "Pd1": "8 Au (4 at 2.82 and 4 at 2.83 Å) and 4 Pd at 2.87 Å [cuboctahedron]", "Pd2": "8 Au (6 at 2.82 and 2 at 2.83 Å) and 4 Pd (2 at 2.87 and 2 at 2.89 Å) [cuboctahedron]", "Pd3": "8 Au (2 at 2.80, 4 at 2.83 and 2 at 2.87 Å), 2 Cr at 2.82 Å and 2 Pd at 2.89 Å [cuboctahedron]", "Au1": "6 Pd (2 at 2.80, 2 at 2.82 and 2 at 2.83 Å), 2 Cr at 2.84 Å and 4 Au at 2.86 Å [cuboctahedron]", "Au2": "7 Pd (3 at 2.82, 3 at 2.83 and 1 at 2.87 Å), 1 Cr at 2.83 Å and 4 Au at 2.86 Å [cuboctahedron]"}, "lowest_mixture_of_other_formulas": [{"formula": "Pd4Au7", "space_group": "P-1", "share_of_atoms": 0.611, "formation_energy_eV_per_atom": -0.107, "structure_is_by_analogy": true}, {"formula": "CrPd2Au", "space_group": "P4/mmm", "share_of_atoms": 0.333, "formation_energy_eV_per_atom": -0.19, "structure_is_from": "Alexandria"}, {"formula": "PdAu", "space_group": "I4_1/amd", "share_of_atoms": 0.056, "formation_energy_eV_per_atom": -0.111, "structure_is_from": "our own calculations"}], "energy_above_that_mixture_meV_per_atom": 11}, "structure": {"cell": {"a": 4.038, "b": 7.922, "c": 12.128}, "sites": [["Cr", "2a", 0, 0, 0], ["Pd", "2d", 0.5, 0, 0.5], ["Pd", "4i", 0, 0, 0.3322], ["Pd", "4j", 0.5, 0, 0.162], ["Au", "4h", 0, 0.2486, 0.5], ["Au", "8l", 0, 0.2506, 0.1667]], "relaxed_in": "r²SCAN", "before_relaxation": {"source": "a calculated one from the Alexandria database", "space_group": "Immm", "cell": {"a": 4.068, "b": 8.086, "c": 12.112}, "sites": [["Cr", "2a", 0, 0, 0], ["Pd", "2d", 0.5, 0, 0.5], ["Pd", "4i", 0, 0, 0.3317], ["Pd", "4j", 0.5, 0, 0.1604], ["Au", "4h", 0, 0.2481, 0.5], ["Au", "8l", 0, 0.2506, 0.1666]]}}, "run_times": {"relaxation_and_ground_state": ["The learned potential PET-OMat, first guess at the structure, which DFT may not use (12 atoms): 12 s on 4 vCPUs (Intel Xeon).", "Our DFT code, r²SCAN single point (12 atoms, 48 k-points, spin-polarised): 23 s on 4 vCPUs (AMD EPYC).", "Our DFT code, r²SCAN single point, 7 runs (spin-polarised): from 12 s (12 atoms, 288 k-points, light settings) to 64 s (24 atoms, 240 k-points) on 16 vCPUs (AMD EPYC), summing to 3.5 min.", "Our DFT code, r²SCAN relaxation, 2 runs (spin-polarised): 20 s (12 atoms, 189 k-points, 6 steps) and 81 s (24 atoms, 96 k-points, 5 steps) on 16 vCPUs.", "Our DFT code, r²SCAN single point with band energies (24 atoms, 240 k-points, bands at 185 k-points, spin-polarised): 3.1 min on 16 vCPUs (Intel Xeon).", "Our DFT code, r²SCAN single point with density of states (24 atoms, 60 k-points, 480-point k-mesh for the density of states, spin-polarised): 66 s on 16 vCPUs (AMD EPYC).", "Our DFT code, r²SCAN+SOC single point with density of states (24 atoms, 60 k-points, 480-point k-mesh for the density of states): 4.5 min on 16 vCPUs (AMD EPYC).", "Together these used 3.8 vCPU-hours."]}}